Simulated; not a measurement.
{"formula": "Ni4Pt3", "space_group": "Immm", "property": "plasma frequency and Fermi velocity", "method": {"name": "r²SCAN", "program": "The DFT code and BoltzTraP2 26.3.1", "known_error": "In our tests on 28 metals, its plasma frequencies missed the measured ones by 13% in the median and were mostly too high, most of all in the magnets Fe and FeSn, at 1.7 and 2.6 times the measured."}, "notes": ["BoltzTraP2 interpolated the bands from 972 irreducible k-points. The sums over the Fermi surface are at 300 K, without spin–orbit coupling. The plasma frequency is Drude's, unscreened. All electrons are taken to have one mean free path λ, which isn't calculated. Correlations that make electrons heavier are left out.", "These are the figures of the magnetic order that is given, and can change much with that order.", "The remaining notes are on the crystal's structure and ground state.", "r²SCAN can give a metal moments that are too large, or that the real one lacks, and can choose the wrong order."], "values": {"plasma_frequency_eV": 5.92, "rms_fermi_velocity_1e5_m_per_s": 4.04, "resistivity_times_mean_free_path_1e-16_ohm_m2": 7.37, "lowest_plasma_frequency_eV": 5.32, "highest_plasma_frequency_eV": 6.63, "resistivity_times_mean_free_path_along_best_axis_1e-16_ohm_m2": 5.84, "resistivity_times_mean_free_path_along_worst_axis_1e-16_ohm_m2": 9.47, "spin_polarisation_of_current_percent": 22}, "structure": {"cell": {"a": 2.695, "b": 3.571, "c": 18.591}, "sites": [["Ni", "4i", 0, 0, 0.283], ["Ni", "4i", 0, 0, 0.4267], ["Pt", "2a", 0, 0, 0], ["Pt", "4i", 0, 0, 0.1464]], "relaxed_in": "r²SCAN", "starting_structure": "a calculated one from the Alexandria database"}, "ground_state": {"method": "r²SCAN", "program": "dft", "energy_above_hull_meV_per_atom": 6, "magnetic_order": "ferromagnetic"}, "notes_on_the_results": {"notes": ["The plasma frequency is 6.63 eV along a, 5.73 along b and 5.32 along c, with a root mean square of 5.92.", "The resistivity times λ is 5.84 × 10⁻¹⁶ Ω m² along a, 7.68 along b and 9.47 along c, with a harmonic mean of 7.37.", "The mean plasma frequency is 4.62 eV for the majority spin and 3.69 eV for the minority spin, which add in squares. In these sums the two spins have 0.18 and 0.87 states per eV and atom, with root-mean-square velocities of 7.67 and 2.77 × 10⁵ m/s. With one relaxation time, the current's spin polarisation is 22%, in favour of the majority spin."]}, "run_times": {"this_property": ["r²SCAN single point with band energies, 6 runs (7 atoms, 1,152 k-points, spin-polarised): from 17 s (bands at 157 k-points) to 36 s (bands at 486 k-points) on 16 vCPUs (AMD EPYC), summing to 2.6 min.", "BoltzTraP2, band interpolation and Boltzmann transport, 3 runs (7 atoms): from 33 s (24 bands, 157 irreducible k-points) to 38 s (25 bands, 972 irreducible k-points) on 4 vCPUs (AMD EPYC), summing to 1.8 min.", "Together these used 49 vCPU-minutes."]}}